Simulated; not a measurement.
{"film": "amorphous In–Zn oxide (In:Zn = 1:5)", "defect": "one H in an oxygen vacancy", "series": "Single H atoms in oxygen vacancies in amorphous In–Zn oxide (In:Zn = 1:5), from site to site", "method": "Plane-wave PAW DFT in our DFT code, at the one k-point (¼, ¼, ¼) and at the film's own fixed lattice. r²SCAN found the structures, with the middle of a smooth cutoff at 330 eV in the searches and then at 540 eV. HSE06, DD-PBE0 and HISS are single points at those structures, at 510 eV. DD-PBE0 has 1/ε∞ = 0.253 of exact exchange, by the film's calculated ε∞, and HISS is a double range-separated hybrid. An even number of electrons was relaxed without spin, and then tested for a lower magnetic state in r²SCAN, but in the hybrids only at saddles with a narrow gap. \"HSE06, relaxed\" is no single point, but has each structure converged again in HSE06. At each charge DFT relaxed starting structures about the site, and for a full shell that stayed there a learned potential proposed more. The lowest form at the site was taken, which needn't be the lowest in the cell. Where hops were searched, it then settled, step by step, into any lower minimum that it reaches with its electrons kept, either over less than 0.2 eV or, if that minimum is no hop away, by a way no higher than its lowest hop. Values are for the settled form unless they say otherwise. Only forms with the H on metal were searched, and a hydroxyl beside trapped electrons may lie lower. Further electrons count as the defect's if a metal within 4.2 Å of the H has a good share of them, so their trap may be a new bond beside it. Some starts at −1 moved metals or an O by 1 to 3 Å to make room for one, and how fast such a form arises is unknown. The learned potential followed up only the first round of those starts, and only where that gave a new or lower form. A formation energy has the Fermi level at the conduction edge, counts O from ½O₂ and H from ½H₂ at rest, and has Kumagai and Oba's correction for a charge's images. A level (q/q′) is the Fermi level at which those charges tie. Levels are counted from the same method's conduction edge in the perfect cell, with its atoms at rest, so a negative one is in the gap and a positive one in the band. That edge is at Γ, from a 2×2×2 mesh. Electrons that spread over more than a quarter of the atoms are the band's, and give no value. Atoms' shares and charges, lengths and harmonic wavenumbers are r²SCAN's. A free energy adds the ideal gas and three modes for each atom that comes or goes, and no other change in the film's vibrations or edges. To see whether the glass itself had relaxed, each full shell's form was undone, with any missing O put back in the best of up to 25 holes. A form one hop away wasn't, and may include such a gain. It's the end of one of the lowest few hops, and others may end lower. In, Ga and Zn count as bonded to O within 2.65, 2.35 and 2.5 Å, and to H within 2.45, 2.2 and 2.25. A bond to O is broken or made if it passes that by 0.15 Å on both sides. Coordinates are in Å from the O, the vacant site, the H or the middle of two H.", "film's_making": "The film is modelled by 6 cubic, periodic and stoichiometric cells of 150 atoms, with no surface and no hydrogen of their own. A learned potential cooled each from a melt, at 30 K/ps from 1,900 to 700 K, at no pressure. Most compositions were cooled more slowly, but those like this one then tend to crystallise. 2 more of this film's cells were dropped for beginning to crystallise. r²SCAN relaxed the cells to zero pressure, though a cube keeps a shear stress of about 1 GPa, and aged them: it put a vacancy (neutral, and +2) or a proton at each O, or a hydride beside each metal atom, relaxed, undid that and relaxed again, and kept any form that was over 0.04 eV lower with no O–O or metal–metal bond. A wider search can still find lower ones. A sputtered or ALD film isn't made so, and its structure may differ.", "known_errors": "At 34 sites r²SCAN's search was repeated with twice the effort and another seed. Of their 60 forms, 49 kept their energy within 0.05 eV. Seven came out lower, by up to 0.4 eV (about 30% of r²SCAN's gap), and four higher, by up to 0.75. Forms in five compositions were relaxed again in cells eight times as large, in r²SCAN at the lower cutoff and with no new search. Some bare vacancies then gave their electrons to the band, and fell by 0.4 to 1.5 eV (30% of r²SCAN's gap or more), so the small cell can hold forms that a film wouldn't. They were all three neutral ones whose filled level lay within 0.3 eV of the conduction edge, three of 13 from there to 0.7, and seven of nine at +1 within 0.6, but none of 13 deeper forms. With electrons kept at the defect, 39 levels moved by 0.05 eV (root mean square; 4% of that gap), and 81 formation energies by 0.06, but 20 others, in which more than five atoms move over 0.5 Å, by 0.18 (15%). At the same structures, 16 r²SCAN levels differed in VASP by 0.04 eV, and 40 formation energies by 0.07 (root mean squares; 3 and 5% of the gap). From each method's conduction edge, 29 levels lay on average 0.57 eV higher in r²SCAN than in the RPA with G₀W₀'s edge, and 0.40 higher in HSE06 (19 and 14% of G₀W₀'s gap). DD-PBE0's and HISS's differed from the RPA's by 2 and 5% of it (root mean squares), though their gaps are 17% wider. Those tests were made before starts that rearrange the film were added at −1. With about twice the starts, that form's energy then stayed within 0.05 eV at 11 of 16 sites, fell at two, by up to 0.7 eV (about half of r²SCAN's gap), and rose at three, by up to 0.5. In cells eight times as large, 20 forms with two electrons trapped beside one H were relaxed again too. Five of the nine whose filled level lay over r²SCAN's conduction edge or within 0.3 eV of it gave them to the band, but none of 11 deeper ones. With their electrons kept, their levels moved by 0.05 eV (root mean square; 3% of r²SCAN's gap). ", "lab_check": "We found no measured thermodynamic level or formation energy of this defect in an amorphous film, so those and their trends with composition are unchecked. In crystalline ZnO, r²SCAN makes H on an O site a shallow donor, as is observed. Five of hydrogen's harmonic wavenumbers in crystalline ZnO and In₂O₃ were 5.3% from measured ones in r²SCAN (root mean square, with the stretches' anharmonicity taken out), which just misses our bar of 5%. This defect's two were 8% low and 5% high. HSE06's gap of amorphous InGaZnO₄ is 21% under measured ones, and DD-PBE0's and HISS's are 8 to 9% over.", "cell": {"atoms": "In12 Zn60 O78", "side_Å": 12.31, "film's_density_g/cm³": 5.92}, "site": "cell 1, site 141 (In3), an O that was chosen at random, apart from its cell's others, but its defect then led to a lower form of the cell, in which it needn't be a typical one", "that_O_in_the_perfect_film": {"its_metals_(and_how_many_O_each_has)": "In at 2.10 Å (5 O), In at 2.13 Å (5 O), In at 2.13 Å (5 O)", "Bader_charge_e": -1.28, "electron's_potential_energy_over_the_mean_at_O_eV": 0.03, "atoms_within_3.5_Å_xyz": "O 0.00 0.00 0.00; In -1.90 0.02 0.90; In 1.83 0.29 1.04; In 0.65 -0.75 -1.88; O 1.78 2.29 0.28; O 1.46 -1.36 2.18; O -1.26 -0.41 -2.78; O 0.95 1.32 -2.68; O -2.04 2.34 0.84; O -1.25 0.26 2.97; O 0.71 -2.80 -1.73; In -0.13 3.32 0.82"}, "cell's_gap_eV": {"r²SCAN": 0.99, "HSE06": 2.12, "DD-PBE0": 2.84, "HISS": 3.01, "HSE06, relaxed": 2.16}, "calculated_static_permittivity_in_the_correction": 12.1, "charges": [{"charge": "+1", "starting_structures": "29", "hydrogen_is": "H on metal", "hydrogen": [{"nearest_O_Å": 2.793, "its_metals": "In at 1.82 Å (4 O), In at 2.29 Å (4 O)", "Bader_charge_e": -0.43}], "from_the_chosen_site_Å": 0.39, "film's_change": {"furthest_move": "In by 0.77 Å", "move_over_0.5_Å": "1 In", "bonds_broken": "1 Zn–O", "bonds_made": "1 In–O and 1 Zn–O"}, "atoms_within_3.5_Å_xyz": "H 0.00 0.00 0.00; In -1.65 0.04 0.77; In 2.14 0.24 0.77; O 1.60 -1.40 1.81; O 1.94 2.15 0.04; O -0.95 0.23 2.84; O -1.80 2.34 0.67; O -0.91 -0.43 -3.02; In 1.16 -0.99 -2.81; O -3.16 0.38 -0.74; O -2.15 -2.40 -0.96; In 0.12 3.33 0.62; O 1.32 1.24 -2.89", "H's_wavenumbers_cm⁻¹": [1365, 644, 572], "formation_energy_eV": {"r²SCAN": 2.8, "HSE06": 2.77, "DD-PBE0": 3.09, "HISS": 3.3, "HSE06, relaxed": 2.92}, "of_which_the_images'_correction_in_r²SCAN_eV": 0.11, "a_lower_form_one_hop_away": {"hop": "from H on metal to a hydroxyl", "barrier_in_r²SCAN_eV": 0.93, "formation_energy_eV": {"r²SCAN": 2.7, "HSE06": 2.7, "DD-PBE0": 3.03, "HISS": 3.43, "HSE06, relaxed": 2.86}}, "to_add_for_a_free_energy_eV": {"for its O, against 0.2 bar of O₂": {"100 °C": -0.38}, "for its H, against 0.05 bar of H₂": {"100 °C": 0.27}, "note": "Those two gases can't be in equilibrium together. In H₂, water sets a far lower potential for O, which wasn't calculated."}}, {"charge": "0", "starting_structures": "10, of which 4 gave electrons to the conduction band", "hydrogen_is": "H on metal", "hydrogen": [{"nearest_O_Å": 2.753, "its_metals": "In at 1.81 Å (4 O), In at 1.92 Å (5 O)", "Bader_charge_e": -0.44}], "trapped_electrons": {"of_the_highest_filled_level": "In with 4 O has 35% (and gains 0.52 e)"}, "from_the_chosen_site_Å": 1.22, "film's_change": {"furthest_move": "In by 0.63 Å", "move_over_0.5_Å": "1 In", "bonds_made": "1 In–O"}, "trapped_electrons'_Kohn–Sham_level_eV": {"r²SCAN": 0.06, "HSE06": -0.48, "DD-PBE0": -1.16, "HISS": -1.0, "HSE06, relaxed": -0.51}, "formation_energy_eV": {"r²SCAN": 3.67, "HSE06": 3.49, "DD-PBE0": 3.5, "HISS": 3.7, "HSE06, relaxed": 3.6}}, {"charge": "−1", "starting_structures": "63, of which 5 gave electrons to the conduction band, 2 trapped their charge elsewhere in the film and 2 went to another place or bonding", "hydrogen_is": "H on metal", "hydrogen": [{"nearest_O_Å": 2.903, "its_metals": "In at 1.73 Å (4 O)", "Bader_charge_e": -0.4}], "trapped_electrons": {"of_the_highest_filled_level": "In with 4 O has 16% (and gains 0.58 e), In with 4 O has 14% (and gains 0.46 e)", "closest_of_those_metals": "In–In at 2.80 Å, against 3.32 in the perfect film"}, "from_the_chosen_site_Å": 0.58, "film's_change": {"furthest_move": "In by 0.37 Å"}, "atoms_within_3.5_Å_xyz": "H 0.00 0.00 0.00; In -1.51 0.12 0.84; In 2.47 0.22 0.49; In 1.46 -0.69 -1.96; O -0.57 -0.37 -2.82; O 1.92 -1.30 1.81; O -1.58 2.44 0.69; O -0.78 0.30 2.91; O -3.00 0.42 -0.70; O -1.92 -2.41 -1.00; O 2.22 2.42 0.12; Zn 0.82 -0.80 3.24; In 0.38 3.41 0.65; O -2.61 -1.36 1.90", "H's_wavenumbers_cm⁻¹": [1714, 543, 432], "trapped_electrons'_Kohn–Sham_level_eV": {"r²SCAN": 0.14, "HSE06": -0.46, "DD-PBE0": -1.13, "HISS": -0.97, "HSE06, relaxed": -0.55}, "formation_energy_eV": {"r²SCAN": 3.9, "HSE06": 3.38, "DD-PBE0": 3.07, "HISS": 3.26, "HSE06, relaxed": 3.42}, "of_which_the_images'_correction_in_r²SCAN_eV": 0.1, "to_add_for_a_free_energy_eV": {"for its O, against 0.2 bar of O₂": {"100 °C": -0.38}, "for its H, against 0.05 bar of H₂": {"100 °C": 0.27}, "note": "Those two gases can't be in equilibrium together. In H₂, water sets a far lower potential for O, which wasn't calculated."}}], "level_(+1/−1)_from_the_conduction_edge_eV": {"r²SCAN": 0.55, "HSE06": 0.3, "DD-PBE0": -0.01, "HISS": -0.02, "HSE06, relaxed": 0.25}, "that_level_with_the_lower_forms_one_hop_away_eV": {"r²SCAN": 0.6, "HSE06": 0.34, "DD-PBE0": 0.02, "HISS": -0.08, "HSE06, relaxed": 0.28}, "stable_charge_at_the_conduction_edge,_before_any_hop": {"r²SCAN": "+1", "HSE06": "+1", "DD-PBE0": "−1", "HISS": "−1", "HSE06, relaxed": "+1"}, "those_methods_agree_on_it": false, "notes": ["Adding this defect and undoing it lowered the cell by 0.78 eV in r²SCAN, so the search began again from the lower cell, in which the chosen O may have moved, and all values are counted from that.", "At charge 0, in r²SCAN, HSE06 and relaxed HSE06, the highest filled level lies over the conduction edge or within 0.6 eV of it, so in a larger cell the band may take its electrons.", "At charge 0, the search's lowest form didn't keep its electrons at the full cutoff, so this is the next that did, which lay 0.22 eV higher in the search.", "At charge −1, in r²SCAN, the highest filled level lies over the conduction edge or within 0.3 eV of it, so in a larger cell the band may take its electrons.", "In DD-PBE0, the other charge is the stable one after that hop.", "HSE06's relaxation of the perfect film moved an atom by 0.5 Å, so its formation energies may include a change of the film's own."], "note_on_the_runs": "A run of rough relaxations has up to four, with the time of all and the steps of the longest.", "run_times": ["rough r²SCAN relaxations of a search, in our DFT code, 105 runs (150 atoms): 58 to 2,420 s each on 4 vCPUs (AMD EPYC, AMD EPYC 9755, Intel Xeon).", "relaxations with a learned potential, and not DFT, 9 runs (150 atoms): 4 to 9 s each on one shared H100.", "r²SCAN relaxation and single point, in our DFT code, 2 runs (150 atoms): 253 to 475 s each on 8 vCPUs (AMD EPYC, Intel Xeon).", "rough r²SCAN relaxations of a search, in our DFT code (150 atoms): 82 s on 8 vCPUs (AMD EPYC 9755).", "rough r²SCAN relaxations of a search, in our DFT code, 67 runs (150 atoms): 8 to 32 s each on one H100.", "r²SCAN relaxation and single point, in our DFT code, 7 runs (150 atoms): 11 to 21 s each on one H100.", "single points in HSE06, DD-PBE0, HISS, with the search for lower states, in our DFT code, 5 runs (150 atoms): 40 to 101 s each on one H100.", "HSE06 relaxation and single point, in our DFT code, 5 runs (150 atoms): 21 to 42 s each on one H100.", "r²SCAN force constants by finite differences, in our DFT code, 3 runs (150 atoms): 252 to 322 s each on 8 vCPUs (AMD EPYC 9755).", "the molecule O₂ in each method, in our DFT code (2 atoms): 44 s on one H200.", "the molecule H₂ in each method, in our DFT code (2 atoms): 64 s on one H200.", "rough r²SCAN relaxations of a search, in our DFT code (150 atoms): 7 s on one H200.", "single points in r²SCAN, HSE06, DD-PBE0, HISS, with the search for lower states, in our DFT code (150 atoms): 102 s on one H100.", "single points in HSE06, with the search for lower states, in our DFT code (150 atoms): 38 s on one H100.", "r²SCAN relaxation and single point, in our DFT code (150 atoms): 10 s on one H200."]}